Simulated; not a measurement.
{"case": "Bi in place of Ge or Si at the interface of C49-TiSi₂(010) on Si₀.₅Ge₀.₅(001)", "method": "The results below are calculated by density functional theory, and not measured. Each follows the name of its functional. The learned potential PET-MAD relaxed 332 starting structures. From its lowest, undistorted sites and displacements of the best, r²SCAN in our DFT code (PAW, 500 eV, Gaussian smearing of 0.1 eV) relaxed 29 to 0.02 eV/Å on a shifted 3×3 k-mesh, and gave the listed sites' values on 5×5. The slab has a dipole correction. Its two ends are held, at the distance that PET-MAD's relaxation or else the clean cell gave, unless r²SCAN's stress across it was over 0.3 GPa and so reset that. HSE06, also in our DFT code, ran on the whole cell at r²SCAN's structures. Its value is its difference from r²SCAN on 3×3, added to r²SCAN's. Taking that on 2×2 instead moves the energies and shifts that are given by up to 0.01 eV. For 4 of HSE06's sites our DFT code warned that a state with a gap or unpaired electrons might lie lower, which wasn't pursued. Band edges are the bulk crystal's in the same functional, placed in the cell by the potential at its atoms. For the lower density, only each region's lowest site, and any undistorted rival of a distorted one, were relaxed again by r²SCAN in a wider cell, with spin where they had it and values on 3×3. The meshes leave a change of under about 0.03 eV between the densities unresolved. A site has spin only where a moment is given. Nothing has spin–orbit coupling.", "check_against_measurements": "This method failed its check against measurements: r²SCAN missed 14 segregation and partition energies at silicides and germanides by 0.46 eV (root mean square), against 0.28 eV for guessing zero, though nearly all of those rest on one study each and about half weren't at equilibrium. Its shifts at the lowest site missed 22 measured changes in the effective barrier, mostly at unknown densities of dopant, by 0.26 eV, against 0.29 eV for guessing no change, and had the right sign for only 11 of the 15 that were 0.1 eV or more. No measurement tested the segregation energy from the semiconductor's interior, which site is lowest, the barriers themselves, or any value in HSE06 or at the lower density.", "numerical_checks": "In 24 cases at contacts, r²SCAN single points in VASP came within 0.08 eV of our DFT code's for one segregation energy each and any shift, and a finer k-mesh moved those by up to 0.04 eV. A longer search found no lower site for that energy but for a form of Se in Si that only a dense sheet can take. A slab thinner by a fifth moved four dopants' energies at one contact by up to 0.07 eV from the semiconductor's interior and 0.13 eV from the metal's.", "limits": "This is one ordered interface at 0 K, with one dopant atom in each cell. It has no steps, dislocations, vacancies, clusters or second phases, which can dominate a real sample, and nothing tests whether so much of the dopant would dissolve.", "interface": "Calculated figures here are r²SCAN's, unless another method is named. C49-TiSi₂ (space group Cmcm, with a = 3.53, b = 13.52 and c = 3.57 Å before straining) is laid with its (010) face on Si₀.₅Ge₀.₅(001), and its [1 0 1] direction along the semiconductor's [2 1 0]. The semiconductor has r²SCAN's own lattice, and the contact is strained to fit it, by −1.0% both along that direction and across it, with a shear strain of 0.5%. That leaves it under a mean compression of 2.8 GPa, which a relaxed film lacks. That stress raises a dopant's energy inside the contact by about 0.09 eV for each 5 Å³ that it adds, and does the opposite for one that shrinks the crystal. This orientation was picked because it fits a small cell, and needn't be the one in which a real film grows. The SiGe is an ordered stand-in for the random alloy, in which every atom has two Si and two Ge neighbours. The Si₀.₅Ge₀.₅ ends in a plane of 2 Si and 2 Ge, with 1 bond between those atoms. The next plane has 5 Si, and the one over it 5 Ti. The bonds from the semiconductor to the contact, up to 1.2 times the sum of the covalent radii, are 3 Ge–Si of 2.45 to 2.68 Å, 2 Si–Si of 2.37 to 2.39 Å, 2 Si–Ti of 2.64 to 2.83 Å and 2 Ge–Ti of 2.68 to 2.81 Å. The slab has 29 Å of the semiconductor under 17 Å of the contact. The contact's far face is held on the strained crystal's sites, and is bare. Hydrogen closes every bond of the semiconductor's far face. The learned potential PET-MAD searched over where each crystal ends and how the two lie, with single atoms of Ti and Si added or removed, and r²SCAN relaxed 10 of its lowest structures. The lowest of those was taken. Short anneals with that potential then found no lower arrangement of the same atoms, and in r²SCAN another is only 0.16 eV higher. The search may have missed a lower structure, and kept only abrupt ones, so any mixing or further reaction of the two crystals is left out. The structure wasn't compared with a measured one.", "definitions": "The segregation energy is that of the cell with Bi on the lowest site found at the interface, less that with it on the lowest found in one side's interior, both in place of Ge or Si. It is negative where the dopant prefers the interface, which reaches from about 4.0 Å under the boundary to 4.6 Å over it. The boundary is the height at which Si₀.₅Ge₀.₅, below, meets C49-TiSi₂. The energies in sites count from that lowest site at the interface. Every cell is neutral and has one dopant, so in an interior too the dopants form a sheet. Its carriers can pass to the other side, 1 to 2 nm away, so that reference isn't a bulk crystal's at a set Fermi level. The shift is the doped cell's barrier for electrons less the clean cell's, from the electrostatic potential at the deep atoms of each side, so that it includes any band bending in the first 1 to 2 nm. The barrier for holes changes by as much the other way. A barrier lies between the Fermi level and a band edge of bulk Si₀.₅Ge₀.₅, and is negative where the Fermi level is in that band. Bi was also tried in place of Ti or as an interstitial, with DFT only where the potential put that near the lowest. Sites that replace different atoms are compared at the chemical potentials that the crystals Si, Ge and TiSi₂ set.", "warnings": ["Some of these results are doubtful; see the notes after them."], "dopant_density_in_1e14_per_cm2": 1.62, "segregation_energy_eV": {"from the interior of Si₀.₅Ge₀.₅": {"r2SCAN": null, "HSE06": null}, "from the interior of C49-TiSi₂": {"r2SCAN": null, "HSE06": null}}, "electron_barrier_shift_eV": {"r2SCAN": null, "HSE06": null}, "lowest_site_at_the_interface": {"relaxed_in": "r2SCAN", "place": "the first atomic layer of C49-TiSi₂", "sort": "in place of Si", "height_over_the_boundary_A": 0.1, "neighbours": "1 Si at 2.85 Å, 4 Ti at 2.95 to 3.00 Å and 1 Ge at 2.98 Å", "replaces_atom": 118, "moved_off_that_site_A": 0.4, "an_atom_beside_it_bonds_to_one_beside_its_copy_in_the_next_cell": true, "largest_move_of_another_atom_A": 0.8}, "partition_energy_eV": {"inside C49-TiSi₂ less inside Si₀.₅Ge₀.₅": {"r2SCAN": 1.42, "HSE06": 1.35}}, "barriers_eV": {"r2SCAN": {"clean": {"for electrons": 0.39, "for holes": 0.2}}, "HSE06": {"clean": {"for electrons": 0.53, "for holes": 0.4}}}, "at_a_lower_density_in_r2SCAN": {"dopant_density_in_1e14_per_cm2": 0.81, "segregation_energy_eV": {"from the interior of Si₀.₅Ge₀.₅": -1.07, "from the interior of C49-TiSi₂": -2.59}, "electron_barrier_shift_eV": 0.03, "neighbours_at_the_interface": "1 Si at 2.65 Å, 1 Ge at 2.72 Å and 4 Ti at 2.91 to 2.95 Å"}, "sites": [{"relaxed_in": "r2SCAN", "place": "the interior of Si₀.₅Ge₀.₅", "sort": "in place of Si", "height_over_the_boundary_A": -16.2, "neighbours": "2 Si at 2.65 to 2.66 Å and 2 Ge at 2.69 Å", "replaces_atom": 44, "counts_as_the_interface": false, "energy_eV": {"r2SCAN": 1.55}, "raises_the_upper_ends_levels_against_the_lowers_by_eV": {"r2SCAN": 0.54}}, {"relaxed_in": "r2SCAN", "place": "the interior of Si₀.₅Ge₀.₅", "sort": "in place of Ge", "height_over_the_boundary_A": -14.8, "neighbours": "2 Si at 2.65 Å and 2 Ge at 2.69 Å", "replaces_atom": 49, "counts_as_the_interface": false, "energy_eV": {"r2SCAN": 1.51, "HSE06": 1.56}, "raises_the_upper_ends_levels_against_the_lowers_by_eV": {"r2SCAN": 0.5}}, {"relaxed_in": "r2SCAN", "place": "the sixth atomic layer of Si₀.₅Ge₀.₅", "sort": "in place of Si", "height_over_the_boundary_A": -7.8, "neighbours": "2 Si at 2.64 to 2.65 Å and 2 Ge at 2.67 to 2.68 Å", "replaces_atom": 85, "counts_as_the_interface": false, "energy_eV": {"r2SCAN": 1.39}, "raises_the_upper_ends_levels_against_the_lowers_by_eV": {"r2SCAN": 0.46}}, {"relaxed_in": "r2SCAN", "place": "the third atomic layer of Si₀.₅Ge₀.₅", "sort": "in place of Si", "height_over_the_boundary_A": -3.5, "neighbours": "2 Si at 2.66 Å and 2 Ge at 2.70 to 2.71 Å", "replaces_atom": 91, "counts_as_the_interface": true, "energy_eV": {"r2SCAN": 0.94, "HSE06": 0.94}, "electron_barrier_shift_eV": {"r2SCAN": -0.35, "HSE06": -0.41}}, {"relaxed_in": "r2SCAN", "place": "the first atomic layer of Si₀.₅Ge₀.₅", "sort": "in place of Si", "height_over_the_boundary_A": -0.9, "neighbours": "2 Si at 2.65 to 2.74 Å, 1 Ge at 2.68 Å and 1 Ti at 2.89 Å", "replaces_atom": 83, "counts_as_the_interface": true, "energy_eV": {"r2SCAN": 0.37}, "electron_barrier_shift_eV": {"r2SCAN": -0.02}}, {"relaxed_in": "r2SCAN", "place": "the first atomic layer of C49-TiSi₂", "sort": "in place of Si", "height_over_the_boundary_A": 0.1, "neighbours": "1 Si at 2.85 Å, 4 Ti at 2.95 to 3.00 Å and 1 Ge at 2.98 Å", "replaces_atom": 118, "moved_off_that_site_A": 0.4, "an_atom_beside_it_bonds_to_one_beside_its_copy_in_the_next_cell": true, "largest_move_of_another_atom_A": 0.8, "counts_as_the_interface": true, "energy_eV": {"r2SCAN": 0.0, "HSE06": 0.0}, "electron_barrier_shift_eV": {"r2SCAN": null, "HSE06": null}}, {"relaxed_in": "r2SCAN", "place": "the first atomic layer of C49-TiSi₂", "sort": "in place of Si", "height_over_the_boundary_A": 0.4, "neighbours": "1 Si at 2.60 Å and 4 Ti at 2.77 to 2.92 Å", "replaces_atom": 100, "moved_off_that_site_A": 0.6, "counts_as_the_interface": true, "energy_eV": {"r2SCAN": 0.43}, "electron_barrier_shift_eV": {"r2SCAN": 0.13}}, {"relaxed_in": "r2SCAN", "place": "the first atomic layer of C49-TiSi₂", "sort": "in place of Si", "height_over_the_boundary_A": 0.5, "neighbours": "1 Ge at 2.66 Å and 4 Ti at 2.76 to 2.90 Å", "replaces_atom": 124, "moved_off_that_site_A": 0.6, "counts_as_the_interface": true, "energy_eV": {"r2SCAN": 0.47}, "electron_barrier_shift_eV": {"r2SCAN": 0.11}}, {"relaxed_in": "r2SCAN", "place": "the interior of C49-TiSi₂", "sort": "in place of Si", "height_over_the_boundary_A": 10.4, "neighbours": "4 Si at 2.66 Å and 4 Ti at 2.75 to 2.76 Å", "replaces_atom": 148, "counts_as_the_interface": false, "energy_eV": {"r2SCAN": 2.93, "HSE06": 2.91}}, {"relaxed_in": "r2SCAN", "place": "the interior of C49-TiSi₂", "sort": "in place of Si", "height_over_the_boundary_A": 10.4, "neighbours": "4 Si at 2.66 Å and 4 Ti at 2.75 to 2.76 Å", "replaces_atom": 147, "counts_as_the_interface": false, "energy_eV": {"r2SCAN": 2.94}}], "change_in_an_electrons_potential_energy": {"about": "In r²SCAN, with the dopant on that lowest site: the median over the other atoms in slices of 4 Å, against the deep atoms of Si₀.₅Ge₀.₅.", "height_over_the_boundary_A": [-29, -26, -22, -18, -13, -10, -6, -2, 3, 7, 10, 14, 17], "eV": [0.0, 0.0, 0.0, 0.0, 0.0, 0.0, 0.01, 0.01, -0.13, -0.18, -0.19, -0.2, -0.2]}, "why_null": ["For r²SCAN's segregation energy from Si₀.₅Ge₀.₅, HSE06's segregation energy from Si₀.₅Ge₀.₅, r²SCAN's segregation energy from C49-TiSi₂, HSE06's segregation energy from C49-TiSi₂, r²SCAN's shift, HSE06's shift and a shift in sites: a site's form may exist only in a dense sheet, and no wider cell bore it out."], "structures": {"about": "Cartesian positions in Å, both relaxed in r²SCAN. The doped one has the lowest site at the interface, and began from PET-MAD's relaxed structure. Atoms count from 1.", "cell": [[5.5488, 5.5488, 0.0], [-5.5488, 5.5488, 0.0], [0.0, 0.0, 61.5649]], "boundary_z": 37.86, "held_atoms": [1, 2, 3, 5, 17, 18, 19, 21, 33, 34, 35, 36, 37, 38, 39, 40, 141, 143, 144, 149, 151, 152, 157, 159, 160, 165, 167, 168, 173, 175, 176], "clean": ["Si -1.582 3.877 7.877", "Ge 1.146 6.705 7.832", "Si -0.002 8.294 9.186", "Si -1.340 6.912 10.558", "Ge -2.709 5.556 9.133", "Ge -4.159 4.162 10.533", "Si -0.030 11.051 11.935", "Si -1.361 9.669 13.323", "Ge -2.748 8.291 11.929", "Ge 1.350 1.354 13.316", "Si -0.029 2.739 14.712", "Si 4.187 6.904 16.099", "Ge 2.804 5.519 14.704", "Ge 1.355 4.133 16.095", "Si -0.030 5.520 17.485", "Ge -2.745 2.747 17.486", "Si -1.583 9.426 7.876", "Ge 1.146 1.156 7.832", "Si -0.001 2.745 9.186", "Si -1.340 1.363 10.557", "Ge 2.839 5.557 9.132", "Ge 1.390 4.162 10.533", "Si -0.029 5.502 11.935", "Si -1.361 4.120 13.323", "Ge 2.800 8.291 11.928", "Ge 1.351 6.903 13.316", "Si -0.029 8.288 14.711", "Si -1.362 6.904 16.097", "Ge -2.745 5.518 14.704", "Ge 1.355 9.681 16.096", "Si -0.030 11.068 17.487", "Ge -2.745 8.295 17.484", "H -2.648 2.873 7.648", "H -1.130 4.266 6.517", "H 0.110 5.599 7.601", "H 1.552 7.171 6.435", "H -2.649 8.422 7.647", "H -1.129 9.815 6.517", "H -5.438 5.599 7.603", "H 1.552 1.621 6.434", "Si -1.361 4.136 18.875", "Ge 1.353 6.910 18.874", "Si -0.031 8.298 20.265", "Si -1.362 6.913 21.655", "Ge -2.745 5.525 20.263", "Ge 1.354 9.689 21.651", "Si 5.518 5.531 23.037", "Si -1.360 9.697 24.429", "Ge -2.746 8.302 23.046", "Ge 1.349 1.367 24.432", "Si -0.033 2.757 25.822", "Si -1.364 1.373 27.217", "Ge 2.805 5.535 25.821", "Ge 1.354 4.148 27.205", "Si -0.034 5.550 28.578", "Ge -2.742 2.758 28.618", "Si -1.362 9.683 18.875", "Ge 1.354 1.362 18.874", "Si -0.029 2.751 20.263", "Si -1.362 1.365 21.648", "Ge 2.802 5.523 20.263", "Ge 1.354 4.139 21.656", "Si -0.031 5.529 23.046", "Si -1.365 4.140 24.431", "Ge -2.745 2.753 23.038", "Ge 1.356 6.920 24.431", "Si -0.026 8.314 25.817", "Si -1.363 6.923 27.187", "Ge -2.753 5.525 25.819", "Ge 1.352 9.695 27.227", "Si 5.511 5.539 28.615", "Ge -2.743 8.301 28.581", "Si -1.349 4.174 29.978", "Ge 1.338 6.918 29.994", "Si -0.038 8.316 31.386", "Si -1.367 6.929 32.778", "Ge -2.742 5.541 31.379", "Ge 1.355 9.706 32.771", "Si -0.046 0.081 34.066", "Si 4.239 4.278 35.501", "Ge -2.695 8.297 34.242", "Ge 1.319 1.363 35.595", "Si 0.000 2.793 37.016", "Ge 2.780 5.544 36.977", "Si -1.378 9.682 29.986", "Ge 1.362 1.386 29.989", "Si -0.005 2.806 31.364", "Si -1.366 1.388 32.647", "Ge 2.767 5.500 31.374", "Ge 1.348 4.147 32.866", "Si -0.097 5.554 34.225", "Si -1.397 4.051 35.541", "Ge 2.817 8.243 34.088", "Ge 1.342 6.957 35.579", "Si 0.414 8.819 36.805", "Ge -3.251 5.007 36.818", "Ti 1.372 9.676 39.329", "Ti -0.823 8.578 43.480", "Si 1.387 9.680 44.101", "Si -0.865 8.562 38.808", "Si 0.834 8.005 41.447", "Si -0.272 10.240 41.442", "Ti -3.046 7.458 39.523", "Ti 0.282 0.792 43.486", "Si -3.049 7.454 44.080", "Si 0.173 0.846 38.847", "Si -3.610 5.803 41.442", "Si 0.833 2.465 41.477", "Ti -0.785 3.019 39.524", "Ti 2.491 7.469 43.488", "Si -0.835 3.016 44.086", "Si 2.590 7.430 38.870", "Si 4.160 6.902 41.475", "Si -2.504 3.566 41.447", "Ti 3.556 5.240 39.526", "Ti 1.388 4.129 43.513", "Si 3.609 5.245 44.085", "Si 1.386 4.123 38.400", "Si 3.037 3.569 41.476", "Si 1.943 5.793 41.482", "Ti 0.274 6.353 39.535", "Ti -1.952 5.231 43.478", "Si 0.273 6.354 44.080", "Si -1.919 5.229 38.910", "Si -0.261 4.691 41.480", "Si -1.388 6.906 41.473", "Ti -3.608 5.793 46.298", "Si -0.280 10.235 45.687", "Ti 3.052 3.575 46.294", "Si 0.834 2.462 45.677", "Ti -0.277 4.685 46.294", "Si -2.495 3.575 45.687", "Ti 4.161 6.905 46.295", "Si 1.940 5.799 45.677", "Ti 0.832 8.016 46.297", "Si -1.388 6.904 45.679", "Ti -0.278 10.235 50.282", "Si -3.607 5.796 50.946", "Si 1.387 9.679 48.298", "Si 0.278 0.801 48.299", "Ti -3.052 7.461 53.073", "Si 0.277 0.802 52.583", "Si -3.607 5.796 55.065", "Si 0.832 2.467 55.065", "Ti 0.832 2.466 50.280", "Si 3.051 3.576 50.946", "Si -3.052 7.460 48.296", "Si 1.387 4.131 48.296", "Ti 3.606 5.241 53.073", "Si 1.387 4.131 52.585", "Si 3.051 3.577 55.065", "Si 1.942 5.796 55.065", "Ti -2.498 3.576 50.282", "Si -0.278 4.686 50.946", "Si -0.832 3.021 48.296", "Si -1.941 5.240 48.298", "Ti 0.277 6.351 53.073", "Si -1.943 5.241 52.583", "Si -0.278 4.686 55.065", "Si -1.388 6.906 55.065", "Ti 1.942 5.795 50.280", "Si 4.161 6.905 50.946", "Si 3.606 5.241 48.296", "Si 2.496 7.460 48.298", "Ti -0.833 3.022 53.073", "Si 2.496 7.461 52.583", "Si 4.161 6.906 55.065", "Si -2.498 3.576 55.065", "Ti -1.388 6.905 50.281", "Si 0.832 8.015 50.946", "Si 0.277 6.350 48.295", "Si -0.834 8.570 48.298", "Ti 1.387 9.680 53.073", "Si -0.833 8.570 52.583", "Si 0.832 8.016 55.065", "Si -0.278 10.235 55.065"], "doped": ["Si -1.582 3.877 7.762", "Ge 1.146 6.705 7.717", "Si -0.002 8.294 9.071", "Si -1.342 6.913 10.443", "Ge -2.709 5.556 9.018", "Ge -4.161 4.164 10.418", "Si -0.032 11.054 11.820", "Si -1.364 9.673 13.209", "Ge -2.750 8.293 11.815", "Ge 1.347 1.358 13.202", "Si -0.033 2.744 14.598", "Si 4.182 6.910 15.986", "Ge 2.801 5.524 14.591", "Ge 1.350 4.139 15.981", "Si -0.035 5.526 17.371", "Ge -2.751 2.753 17.374", "Si -1.583 9.426 7.761", "Ge 1.146 1.156 7.717", "Si -0.001 2.745 9.071", "Si -1.342 1.364 10.443", "Ge 2.839 5.557 9.017", "Ge 1.388 4.164 10.418", "Si -0.031 5.505 11.821", "Si -1.365 4.124 13.209", "Ge 2.799 8.293 11.814", "Ge 1.348 6.907 13.202", "Si -0.032 8.293 14.598", "Si -1.367 6.910 15.984", "Ge -2.748 5.523 14.591", "Ge 1.350 9.688 15.983", "Si -0.035 11.075 17.375", "Ge -2.750 8.302 17.370", "H -2.648 2.873 7.532", "H -1.130 4.266 6.401", "H 0.110 5.599 7.486", "H 1.552 7.171 6.320", "H -2.649 8.422 7.531", "H -1.129 9.815 6.402", "H -5.438 5.599 7.487", "H 1.552 1.621 6.319", "Si -1.367 4.144 18.762", "Ge 1.346 6.917 18.761", "Si -0.039 8.306 20.151", "Si -1.370 6.924 21.545", "Ge -2.750 5.536 20.150", "Ge 1.346 9.699 21.534", "Si 5.510 5.541 22.921", "Si -1.366 9.711 24.316", "Ge -2.755 8.314 22.936", "Ge 1.337 1.377 24.319", "Si -0.049 2.766 25.706", "Si -1.374 1.389 27.116", "Ge 2.801 5.553 25.705", "Ge 1.342 4.164 27.072", "Si -0.039 5.561 28.448", "Ge -2.756 2.776 28.518", "Si -1.369 9.690 18.762", "Ge 1.348 1.371 18.761", "Si -0.035 2.761 20.151", "Si -1.370 1.375 21.534", "Ge 2.794 5.532 20.150", "Ge 1.345 4.150 21.545", "Si -0.039 5.540 22.936", "Si -1.379 4.150 24.316", "Ge -2.755 2.765 22.920", "Ge 1.349 6.936 24.317", "Si -0.034 8.329 25.704", "Si -1.375 6.937 27.068", "Ge -2.765 5.536 25.706", "Ge 1.340 9.709 27.120", "Si 5.502 5.552 28.515", "Ge -2.763 8.321 28.449", "Si -1.343 4.197 29.861", "Ge 1.316 6.922 29.880", "Si -0.084 8.313 31.258", "Si -1.376 6.954 32.732", "Ge -2.717 5.586 31.257", "Ge 1.339 9.729 32.549", "Si -0.011 0.072 33.882", "Si 4.309 4.304 35.354", "Ge -2.735 8.333 34.193", "Ge 1.234 1.378 35.489", "Si -0.573 2.402 36.789", "Ge 3.352 6.032 36.773", "Si -1.409 9.692 29.865", "Ge 1.360 1.413 29.876", "Si -0.013 2.825 31.256", "Si -1.382 1.406 32.533", "Ge 2.749 5.512 31.265", "Ge 1.333 4.165 32.769", "Si -0.083 5.563 34.171", "Si -1.504 4.063 35.373", "Ge 2.742 8.289 33.894", "Ge 1.413 6.968 35.486", "Si 0.423 8.819 36.709", "Ge -3.283 5.041 36.735", "Ti 1.384 9.670 39.394", "Ti -0.825 8.572 43.505", "Si 1.390 9.676 44.108", "Si -0.848 8.579 38.715", "Si 0.835 8.005 41.471", "Si -0.266 10.235 41.461", "Ti -2.995 7.425 39.539", "Ti 0.286 0.790 43.500", "Si -3.047 7.452 44.085", "Si 0.264 0.841 39.029", "Si -3.602 5.791 41.465", "Si 0.839 2.462 41.472", "Ti -0.836 2.993 39.528", "Ti 2.493 7.462 43.503", "Si -0.831 3.011 44.092", "Si 2.515 7.404 39.002", "Si 4.166 6.898 41.491", "Si -2.502 3.559 41.464", "Ti 3.619 5.256 39.534", "Ti 1.391 4.125 43.511", "Si 3.610 5.241 44.091", "Bi 1.383 4.128 37.949", "Si 3.051 3.571 41.456", "Si 1.945 5.786 41.473", "Ti 0.230 6.379 39.546", "Ti -1.943 5.228 43.503", "Si 0.277 6.347 44.086", "Si -1.918 5.211 38.807", "Si -0.269 4.678 41.458", "Si -1.385 6.901 41.496", "Ti -3.606 5.791 46.305", "Si -0.278 10.231 45.694", "Ti 3.053 3.572 46.303", "Si 0.837 2.460 45.684", "Ti -0.274 4.682 46.302", "Si -2.492 3.572 45.694", "Ti 4.164 6.902 46.303", "Si 1.943 5.795 45.684", "Ti 0.834 8.013 46.305", "Si -1.385 6.901 45.684", "Ti -0.277 10.234 50.286", "Si -3.606 5.795 50.948", "Si 1.388 9.677 48.302", "Si 0.279 0.799 48.303", "Ti -3.052 7.461 53.073", "Si 0.277 0.802 52.585", "Si -3.607 5.796 55.065", "Si 0.832 2.467 55.065", "Ti 0.833 2.465 50.285", "Si 3.052 3.575 50.948", "Si -3.051 7.458 48.301", "Si 1.389 4.129 48.300", "Ti 3.606 5.241 53.073", "Si 1.387 4.131 52.584", "Si 3.051 3.577 55.065", "Si 1.942 5.796 55.065", "Ti -2.496 3.574 50.286", "Si -0.277 4.685 50.948", "Si -0.831 3.018 48.301", "Si -1.939 5.238 48.303", "Ti 0.277 6.351 53.073", "Si -1.942 5.241 52.585", "Si -0.278 4.686 55.065", "Si -1.388 6.906 55.065", "Ti 1.943 5.794 50.285", "Si 4.162 6.904 50.948", "Si 3.608 5.239 48.301", "Si 2.497 7.458 48.303", "Ti -0.833 3.022 53.073", "Si 2.497 7.460 52.584", "Si 4.161 6.906 55.065", "Si -2.498 3.576 55.065", "Ti -1.387 6.904 50.285", "Si 0.832 8.014 50.947", "Si 0.279 6.348 48.301", "Si -0.833 8.568 48.302", "Ti 1.387 9.680 53.073", "Si -0.832 8.571 52.584", "Si 0.832 8.016 55.065", "Si -0.278 10.235 55.065"]}, "notes_on_the_results": {"warnings": ["On some of the other sites r²SCAN's Fermi level reaches a band edge, which limits their shifts.", "On one or more of the main sites, an atom beside Bi bonds to one beside its copy in the next cell. A lone dopant may not be able to take that form, so any values at the lower density are the better guide.", "In r²SCAN a site about halfway to the interior of Si₀.₅Ge₀.₅ differs from the like site there by −0.12 eV, so that reference depends on its depth or its neighbours."]}, "run_times": ["r²SCAN relaxation in our DFT code, 36 runs (176 atoms): 302 to 719 s each on 16 vCPUs (AMD EPYC, Intel Xeon).", "search of the dopant's sites with the learned potential PET-MAD (176 atoms): 617 s on 16 vCPUs (Intel Xeon).", "r²SCAN single point in our DFT code, 27 runs (2 to 176 atoms): 5 to 657 s each on 16 vCPUs (AMD EPYC).", "HSE06 single point in our DFT code, 5 runs (176 atoms): 246 to 448 s each on 60 vCPUs (AMD EPYC, Intel Xeon).", "HSE06 single point in our DFT code, 5 runs (176 atoms): 143 to 221 s each on 32 vCPUs (AMD EPYC).", "HSE06 single point in our DFT code, 2 runs (2 atoms): 6 to 7 s each on 16 vCPUs (AMD EPYC).", "r²SCAN relaxation in our DFT code, 6 runs (352 atoms): 294 to 806 s each on 32 vCPUs (AMD EPYC).", "r²SCAN single point in our DFT code, 5 runs (352 atoms): 255 to 555 s each on 32 vCPUs (AMD EPYC).", "r²SCAN band edges of a bulk crystal in our DFT code, 2 runs (4 atoms): 8 to 9 s each on 16 vCPUs (AMD EPYC).", "HSE06 band edges of a bulk crystal in our DFT code (4 atoms): 20 s on 16 vCPUs (AMD EPYC)."]}